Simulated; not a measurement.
{"formula": "Rb3YBi2S6", "space_group": "C2/m", "property": "band gap", "method": {"name": "HSE06, without phonons or spin–orbit coupling, but for the values that name the coupling", "program": "dft", "known_error": "In our tests on 56 compounds of Tl, Pb or Bi, HSE06 without spin–orbit coupling missed the measured gap by 0.5 eV on average, and was usually too wide."}, "notes": ["The change that spin–orbit coupling makes to the gap is from HSE06 made self-consistent with it.", "In our tests on 16 gaps under 4 eV, HSE06 with the coupling was 0.2 eV narrower than measured on average, and it can be 1 eV narrower in an ionic crystal.", "Coordinates of k are in the reciprocal axes of the conventional cell."], "values": {"band_gap_eV": 2.75, "gap_type": "direct", "valence_top_at": "zone-boundary point k = (0, 0, 0.5)", "conduction_bottom_at": "zone-boundary point k = (0, 0, 0.5)", "least_direct_gap_eV": 2.75, "band_gap_with_spin_orbit_eV": 2.16, "least_direct_gap_with_spin_orbit_eV": 2.16}, "structure": {"cell": {"a": 7.126, "b": 12.341, "c": 7.976, "beta": 107.34}, "sites": [["Rb", "2a", 0, 0, 0], ["Rb", "4g", 0, 0.3304, 0], ["Y", "2d", 0, 0.5, 0.5], ["Bi", "4h", 0, 0.1664, 0.5], ["S", "4i", 0.2411, 0, 0.7001], ["S", "8j", 0.2291, 0.3372, 0.6989]], "relaxed_in": "r²SCAN+rVV10", "starting_structure": "a calculated one from the Alexandria database"}, "ground_state": {"method": "r²SCAN+rVV10", "program": "dft", "energy_above_hull_meV_per_atom": 0, "band_gap_eV": 2.39, "band_gap_with_spin_orbit_eV": 1.83, "magnetic_order": "none"}, "notes_on_the_results": {"notes": ["The valence bands are as high at a point near k = (0.04, 0, −0.29), to within 0.01 eV."]}, "run_times": {"this_property": ["HSE06 single point with band energies, 2 runs (12 atoms): 13 s (30 k-points, bands at 6 k-points) and 14 s (18 k-points, bands at 1 k-point) on 16 vCPUs (AMD EPYC).", "HSE06+SOC single point with band energies (12 atoms, 18 k-points, bands at 1 k-point): 46 s on 16 vCPUs (AMD EPYC).", "Together these used 19 vCPU-minutes."]}}